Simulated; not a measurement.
{"formula": "CaAu7", "space_group": "Fm-3m", "property": "electric field gradients and quadrupole couplings", "method": {"name": "r²SCAN", "program": "dft", "known_error": "These runs use's own PAW data, which differ from the ground state's."}, "notes": ["The gradients are for atoms at rest. Vzz is the tensor's principal value of largest size. A coupling is the size of eQVzz/h, for the isotope's tabulated quadrupole moment Q (Stone, IAEA, INDC(NDS)-0833, 2021). A site's number counts its element's sites in the structure's order.", "Spin–orbit coupling is left out, which can move the gradients at and beside Au. In our tests it moved some heavy elements' by next to nothing, and Bi's in Bi₂Se₃ by over half."], "structure": {"cell": {"a": 8.383}, "sites": [["Ca", "4a", 0, 0, 0], ["Au", "4b", 0.5, 0.5, 0.5], ["Au", "24d", 0, 0.25, 0.25]], "relaxed_in": "r²SCAN", "starting_structure": "a calculated one from the Alexandria database"}, "values": {"sites": {"Ca": {"Vzz_1e21_V_per_m2": 0.0}, "Au1": {"Vzz_1e21_V_per_m2": 0.0}, "Au2": {"Vzz_1e21_V_per_m2": 21.4, "asymmetry": 0.21, "Vzz_axis": "along ⟨110⟩ (towards a neighbouring Ca)", "isotope": "197Au", "quadrupole_coupling_size_MHz": 283, "highest_NQR_line_MHz": 143}}}, "ground_state": {"method": "r²SCAN", "program": "dft", "energy_above_hull_meV_per_atom": 107, "magnetic_order": "none"}, "notes_on_the_results": {"notes": ["By Löwdin's projections in the DFT code, Au2's d orbitals hold 9.74 electrons, and dxy + dx²−y² − (dxz + dyz)/2 − dz² is +0.04, with z along the axis of Vzz. These counts move charge from anions to cations, so they compare only between sites with like neighbours, and to about 0.03 electron. A positive imbalance makes Vzz more positive, but uneven p orbitals, which aren't counted, often outweigh it.", "The gradient at Au2 is less sure than the known error says. Those of linear gold(I) were 11 to 38% too small, and those of square-planar gold(III) up to 1.9 mm/s off, most of all where the measured one is near zero."]}, "run_times": {"this_property": ["r²SCAN single point with electric field gradients (8 atoms, 14×14×14 k-mesh): 37 s on 4 vCPUs (Intel Xeon).", "r²SCAN single point with electric field gradients on a coarser k-mesh as a check (8 atoms, 11×11×11 k-mesh): 17 s on 4 vCPUs (Intel Xeon).", "r²SCAN single point (8 atoms, 9×9×9 k-mesh): 10 s on 4 vCPUs (AMD EPYC).", "Together these used 4.3 vCPU-minutes."]}}